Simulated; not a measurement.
{"formula": "ThMn4Al8", "space_group": "I4/mmm", "property": "altermagnetism and spin splitting", "method": {"name": "r²SCAN", "program": "dft", "known_error": "Its classing of a given order agreed with a second analysis for all 137 antiferromagnets in our tests, so it is as sure as the calculated order and structure."}, "notes": ["The values leave out spin–orbit coupling.", "The remaining notes are on the crystal's structure and ground state.", "A non-collinear magnetic order, of which none was calculated, may be lower.", "r²SCAN can give a metal moments that are too large, or that the real one lacks, and can choose the wrong order."], "structure": {"cell": {"a": 9, "c": 5.128}, "sites": [["Th", "2a", 0, 0, 0], ["Mn", "8f", 0.25, 0.25, 0.25], ["Al", "8i", 0.3463, 0, 0], ["Al", "8j", 0.2747, 0.5, 0]], "relaxed_in": "r²SCAN", "starting_structure": "a calculated one from the Materials Project"}, "values": {"is_altermagnet": false, "largest_spin_moment_within_a_sphere_μB": 2.93, "best_other_order_less_best_altermagnet_meV_per_magnetic_atom": -49}, "ground_state": {"method": "r²SCAN", "program": "dft", "energy_above_hull_meV_per_atom": 0, "magnetic_order": "antiferromagnetic"}, "notes_on_the_results": {"notes": ["In the calculated order, spins are opposed in all of the Mn–Mn pairs at 2.56 Å. The real crystal's pattern can be another.", "It isn't an altermagnet, since a translation takes one spin's atoms to the other's, which makes the two spins' bands the same at every k-point. Of the orders that were searched, the best altermagnet lies 49 meV per Mn higher. That compares the best order of each sort on the structure and k-points of the search's rougher runs, and so leaves out what each gains by relaxing."]}}